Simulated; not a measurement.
{"formula": "YTiO3", "space_group": "Cc", "property": "magnetic ordering temperature, exchange couplings and magnons", "method": {"name": "r²SCAN+U (U = 1.4 eV on Ti) fit to collinear orders' energies, with a classical Monte Carlo", "program": "The DFT code and UppASD 6.0.2", "known_error": "On oxides and fluorides with a U it was mostly too low, and came within a quarter of the measured ordering temperature for 7 of 9 in our first test but only 1 of 11 in a second, where it gave 0.1 to 2 times the measured one, and it was far too high for a ferromagnetic iodide."}, "notes": ["These values belong to the calculated collinear order, which may well not be the real one, and another order would have others.", "The couplings are from the energies of collinear orders, with the relaxed crystal held. 15 runs were made, in cells of up to 60 atoms. The k-meshes have 24 to 50 points.", "The model leaves out anisotropy, which can hold a collinear order against a small gain.", "The Curie–Weiss temperature is much rougher than an ordering temperature, and can have the wrong sign where couplings compete.", "A coupling's neighbours are the number of such pairs that an atom of its first site has, on average.", "With the same couplings, quantum spins S would have mean-field and Curie–Weiss temperatures (S + 1)/S times as large as these classical ones.", "With a U the couplings and magnons may still be too strong. Classical spins order too low, which can hide that in the temperature.", "An element's sites are numbered as they come in the structure.", "The remaining notes are on the crystal's structure and ground state.", "r²SCAN+U can choose the wrong magnetic order, or give one to a crystal that really has none.", "A U can give moments to a compound with one d electron that really has none, as it does the metal SrVO₃, and VO₂, whose ions really pair.", "With a U, an order of the d orbitals can distort a crystal far more than it really does."], "caution": "Some of these results are doubtful; see the notes after them.", "values": {"neel_temperature_K": null, "mean_field_temperature_K": null, "curie_weiss_temperature_K": -0.9, "model_keeps_the_order": false, "magnon_bandwidth_meV": null, "mean_spins_with_what_they_induce_μB": {"Ti1": 1.0}, "chief_couplings": [{"pair": "Ti1–Ti1", "distance_Å": 6.12, "neighbours": 2, "spins": "parallel", "J_meV": -0.1}, {"pair": "Ti1–Ti1", "distance_Å": 6.12, "neighbours": 2, "spins": "parallel", "J_meV": 0.02}, {"pair": "Ti1–Ti1", "distance_Å": 6.12, "neighbours": 2, "spins": "parallel", "J_meV": 0.01}, {"pair": "Ti1–Ti1", "distance_Å": 6.33, "neighbours": 2, "spins": "opposed", "J_meV": 0.01}, {"pair": "Ti1–Ti1", "distance_Å": 7.04, "neighbours": 2, "spins": "opposed", "J_meV": -0.03}, {"pair": "Ti1–Ti1", "distance_Å": 7.95, "neighbours": 2, "spins": "opposed", "J_meV": -0.02}, {"pair": "Ti1–Ti1", "distance_Å": 7.99, "neighbours": 2, "spins": "opposed", "J_meV": -0.01}]}, "measured": ["Measured on YTiO3 (Pnma): Curie-Weiss temperature 33 K (magnetic susceptibility)."], "structure": {"cell": {"a": 10.591, "b": 6.117, "c": 11.811, "beta": 90.35}, "sites": [["Y", "4a", 0, 0.0021, 0], ["Y", "4a", 0.1618, 0.4982, 0.4586], ["Y", "4a", 0.3275, 0.0033, 0.0019], ["Ti", "4a", 0.1846, 0.1871, 0.7336], ["Ti", "4a", 0.3304, 0.3902, 0.2338], ["Ti", "4a", 0.4692, 0.1922, 0.734], ["O", "4a", 0.0047, 0.0045, 0.7166], ["O", "4a", 0.0064, 0.345, 0.0734], ["O", "4a", 0.158, 0.492, 0.2585], ["O", "4a", 0.1631, 0.1481, 0.9036], ["O", "4a", 0.1641, 0.193, 0.5625], ["O", "4a", 0.3184, 0.3535, 0.0717], ["O", "4a", 0.3299, 0.0105, 0.2122], ["O", "4a", 0.3444, 0.3228, 0.3923], ["O", "4a", 0.4808, 0.1782, 0.8961]], "relaxed_in": "r²SCAN+U (U = 1.4 eV on Ti)", "starting_structure": "a calculated one from the Alexandria database"}, "ground_state": {"method": "r²SCAN+U", "program": "dft", "energy_above_hull_meV_per_atom": 43, "magnetic_order": "antiferromagnetic", "kind_of_order_is_decided_in_this_method": false}, "notes_on_the_results": {"notes": ["They are fitted to E = −Σ J e·e over pairs of unit vectors, so a positive J favours parallel spins. There are 7 couplings, out to 8.0 Å, which take in those of longer bonds. The fit misses the energies by 0.00 meV per spin, where those energies span 0.21 meV per spin. One of the orders lies 0.11 meV per spin below the calculated order.", "All of one atom's couplings add up to: Ti1 −0.03 meV. In such a sum each counts as positive where it favours this order. In the model, parallel spins lie 0.10 meV per spin above this order, with the structure held.", "Cooled in UppASD, the model ends in a spiral or canted state, 0.12 meV per spin below this order. In that state the Ti1–Ti1 pairs at 6.12 Å that are parallel in this order have a mean cosine of −0.29, and the Ti1–Ti1 pairs at 7.04 Å that are opposed in this order have a mean cosine of −0.29.", "In a classical Monte Carlo (UppASD) the cooled state orders at 0.26 K, against 0.83 K in mean field. Since that state isn't the collinear order that was calculated, neither of its temperatures is given as a value.", "The remaining notes are on the crystal's structure and ground state.", "The crystal's relaxation began in space group P6_3cm with 30 atoms in the primitive cell, and didn't keep that symmetry.", "The crystal lies 43 meV per atom above another structure of this formula, a measured one (COD 2101923) in space group Pnma.", "The magnetic order is undecided, since the lowest states are too close to rank with confidence."]}, "run_times": {"this_property": ["r²SCAN+U single point, 15 runs (spin-polarised): from 36 s (30 atoms, 50 k-points) to 4.0 min (60 atoms, 36 k-points) on 16 vCPUs (AMD EPYC), summing to 30 min.", "UppASD, classical Heisenberg Monte Carlo temperature scan with the model's ground state (2 spins and 14 couplings per cell, supercells of some thousands of spins): 22 s on 16 vCPUs (Intel Xeon).", "Together these used 8.1 vCPU-hours."]}}